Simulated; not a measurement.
{"formula": "La2Co2Ga2C", "space_group": "C2/m", "property": "magnetic ground state among collinear orders", "method": {"name": "r²SCAN", "program": "dft", "known_error": "On metals of V to Ni other than oxides and halides in our tests, it told rightly whether a magnet has a net moment or is an antiferromagnet in 82 of 96, made strong magnets' net moments 14% too large on average, and gave moments to 13 of 22 that have no magnetic order. Its competing phases and elements may have used any of our builds. Put on one zero, their energies agreed within 0.13 meV per atom in nine of ten, but about one magnetic run in fifty ended in another state."}, "notes": ["The moments are spins alone, and a site's is that within a sphere whose radius is about 0.4 of its atom's shortest bond.", "r²SCAN puts the magnetic metals Cr, Fe and Co too low in energy beside many of their compounds, so one that has been made can seem unstable, most of all where that element is among its competing phases.", "Plain r²SCAN's moments in the antiferromagnetic metals that we tested were about right where the measured ones are large, but 1 to 2 μB too high where those are about 2 μB or less. Plain r²SCAN also gives moments, small or large, to many metals that have no magnetic order."], "caution": "Some of these results are doubtful; see the notes after them.", "values": {"magnetic_order": "antiferromagnetic", "kind_of_order_is_decided_in_this_method": true, "net_moment_μB_per_formula_unit": 0.0, "site_moments_μB": {"Co": [0.86, -0.86]}, "list_of_orders": [{"order": "spins opposed in half of the Co–Co pairs at 3.15 Å, all at 3.50 Å and none at 5.76 Å", "energy_meV_per_magnetic_atom": -13.3}, {"order": "the ground state's order (spins opposed in half of the Co–Co pairs at 3.15 Å, all at 3.50 Å and all at 5.76 Å)", "energy_meV_per_magnetic_atom": -13.1}, {"order": "spins opposed in all of the Co–Co pairs at 3.15 Å, all at 3.50 Å and all at 5.76 Å (0.5 μB on Co)", "energy_meV_per_magnetic_atom": -1.9}, {"order": "spins opposed in all of the Co–Co pairs at 3.15 Å, all at 3.50 Å and none at 5.76 Å (0.4 μB on Co)", "energy_meV_per_magnetic_atom": -1.3}, {"order": "no moments", "energy_meV_per_magnetic_atom": 0}]}, "structure": {"cell": {"a": 11.292, "b": 4.154, "c": 7.258, "beta": 129.52}, "sites": [["La", "4i", 0.4478, 0, 0.7062], ["Co", "4i", 0.1854, 0, 0.0859], ["Ga", "4i", 0.1817, 0, 0.7494], ["C", "2a", 0, 0, 0]], "relaxed_in": "r²SCAN", "starting_structure": "a calculated one from the Alexandria database"}, "ground_state": {"method": "r²SCAN", "program": "dft", "energy_above_hull_meV_per_atom": 14}, "notes_on_the_results": {"notes": ["By their coarse meshes of k-points, the list's energies can be several meV off.", "Spins are opposed in half of the Co–Co pairs at 3.21 Å and in all at 3.53 Å. The spins form (111) layers 1.3 to 1.5 Å apart, two up and two down.", "This is the lowest state found from 14 collinear starts. The list's distances and energies, per Co, are from rougher runs with fewer k-points, on the structure relaxed from parallel spins. With the two compared states relaxed and with the full k-points, this state lies 25 meV per Co below the state without moments. The order that is lowest in the list has no final run to set against this one, so the pattern of the opposed spins is in doubt. The list leaves out further states, from −0.3 up.", "In its magnetic order, a distortion strains the crystal by up to 0.8% and shifts atoms by up to 0.03 Å, which is averaged out in the structure that is given."]}}